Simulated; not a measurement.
{"material": "Pmmn Cu₃Al(021) on P6₃mc MoN(10-11)", "family": "joints between two conductors", "design": {"substrate": "MoN", "film": "Cu3Al", "fit": 1}, "method": "One abrupt interface between two stoichiometric slabs in vacuum, at 0 K, with the film strained to the substrate. Indices are on the axes of each space group's standard setting. Each crystal was relaxed beforehand in r²SCAN+rVV10 in VASP. The learned potential PET-MAD ranked its faces and endings, and with D3 chose the arrangement, and but for magnetic metals and some other magnets set the film's thinning and inner displacements and each slab's far face, which DFT holds as they are. r²SCAN+rVV10 in our DFT code (PAW, 480 eV, dipole correction) relaxed up to 6 Å on each side of the interface, and the same atoms of each slab alone, for up to three pairs of endings. The values are those of the pair with the highest work of separation less the cost of its two cuts, which is the potential's less what the bare slabs gain in DFT.", "check_against_measurements": {"summary": "The works were compared with published values for 30 pairs. The 6 pairs of solid elements, whose values rest on estimated surface energies, were 0.27 J/m² off (root mean square), but the 24 of a metal on a carbide, nitride or boride, mostly measured as liquid drops and then raised by 28% (the median by which the solid metals' calculated surface energies exceed their liquids' measured surface tensions), were 1.3 J/m² too high on average, and their differences hardly beat predicting none (1.15 against 1.26 J/m²). The work functions of 41 faces, nearly all of elements, were 0.31 eV off, and 0.11 eV too low on average. Works between other compounds, and the distance, are unchecked. About a fifth of the library was added after this comparison: most of its magnets, ordered alloys and semimetals, every crystal of over 24 atoms, and those with Pr, Nd or a noble gas.", "properties": {"work of separation": {"bar": "missed, with an error in a change of 1.18 J/m², against a bar of 0.45 and 1.44 for predicting no change", "least_change_taken_as_resolved": "1.45 J/m²"}, "contact potential": {"bar": "missed, with an error in a change of 0.41 eV, against a bar of 0.30 and 0.82 for predicting no change", "least_change_taken_as_resolved": "0.45 eV"}}}, "warnings": ["Nothing tests how far the two crystals would react in time, or whether this interface could be grown. Other faces, endings or oxygen contents can give very different values."], "substrate": {"formula": "MoN", "space_group": "P6_3mc", "lattice_lengths_A": [5.733, 5.733, 5.637], "face": "(10-11)", "cells_in_the_ending": 1, "outer_planes_before_relaxing": "N₂, Mo₄N at 0.5 Å, N at 0.7 Å, Mo₄N₂ at 2.1 Å", "on_the_relaxed_bare_face": "each element's outermost atom lies at a depth of 0.0 Å for N and 0.4 Å for Mo", "bare_work_function_eV": 3.86}, "film": {"formula": "Cu3Al", "space_group": "Pmmn", "lattice_lengths_A": [4.175, 5.096, 4.498], "face": "(021)", "cells_in_the_ending": 1, "outer_planes_before_relaxing": "Cu₃Al, Cu₃Al at 0.7 Å, Cu₃Al at 2.2 Å, Cu₃Al at 2.9 Å", "on_the_relaxed_bare_face": "each element's outermost atom lies at a depth of 0.0 Å for Al and 0.0 Å for Cu", "note": "The lattice lengths are the unstrained crystal's, and the bare levels the strained film's.", "bare_work_function_eV": 4.8}, "fit": "2 cells of Cu₃Al(021) on 2 of MoN(10-11), with [100] along [11-2-3], in 86.1 Å² and 224 atoms; the film is strained by +3.6% and −3.7% in the plane and −0.5% along its normal", "values": {"work_of_separation_J_per_m2": 2.99, "shortest_distance_across_A": 1.94, "contact_potential_eV": 0.94}, "standard_errors": {}, "definitions": {"work_of_separation_J_per_m2": "The energy to part the interface into two relaxed slabs, with the film still strained.", "shortest_distance_across_A": "The shortest distance between an atom of the substrate and one of the film.", "contact_potential_eV": "The film's work function less the substrate's, on the bare faces that join."}, "search": ["the learned potential PET-MAD, with D3's dispersion, relaxed 32 placings, and has a work of separation of 3.31 J/m² for this one", "MoN ends, before relaxing and in one cell of its face, in N₂, Mo₄N at 0.5 Å, N at 0.7 Å, Mo₄N₂ at 2.1 Å", "Cu₃Al ends, before relaxing and in one cell of its face, in Cu₃Al, Cu₃Al at 0.7 Å, Cu₃Al at 2.2 Å, Cu₃Al at 2.9 Å"], "other_endings": [], "bonding": "shortest distance across 1.94 Å (Al–N, the film's atom first); contacts within 1.17 times their covalent radii and 0.7 Å of both atoms' shortest: Al–N 4.6 per nm² at 1.94–2.07 Å, Cu–N 3.5 per nm² at 1.97–2.37 Å, Cu–Mo 16.3 per nm² at 2.58–2.94 Å", "structure": {"cell_A": [[-2.867, 7.512, 0.0], [-8.6, -7.512, 0.0], [0.0, 0.0, 40.32]], "symbols": "N N Mo Mo Mo Mo N N N N Mo Mo Mo Mo N N N N Mo Mo Mo Mo N N N N Mo Mo Mo Mo N N N N Mo Mo Mo Mo N N N N Mo Mo Mo Mo N N N N Mo Mo Mo Mo N N N N Mo Mo Mo Mo N N N N Mo Mo Mo Mo N N N N Mo Mo Mo Mo N N N N Mo Mo Mo Mo N N N N Mo Mo Mo Mo N N N N Mo Mo Mo Mo N N N N Mo Mo Mo Mo N N N N Mo Mo Mo Mo N N N N Mo Mo Mo Mo N N Cu Cu Al Cu Cu Al Cu Cu Cu Cu Al Cu Cu Al Cu Cu Cu Cu Al Cu Cu Al Cu Cu Cu Cu Al Cu Cu Al Cu Cu Cu Cu Al Cu Cu Al Cu Cu Cu Cu Al Cu Cu Al Cu Cu Cu Cu Al Cu Cu Al Cu Cu Cu Cu Al Cu Cu Al Cu Cu Cu Cu Al Cu Cu Al Cu Cu Cu Cu Al Cu Cu Al Cu Cu Cu Cu Al Cu Cu Al Cu Cu Cu Cu Al Cu Cu Al Cu Cu", "substrate_atoms": 128, "positions_from_the_learned_potential_A": [[-10.04, -0.77, 6.8], [-7.17, -0.76, 6.8], [-2.87, 5.33, 7.23], [-4.31, 1.41, 7.23], [-1.43, 1.41, 7.24], [-8.6, -2.19, 7.25], [-1.43, 3.57, 7.3], [-4.3, 3.57, 7.3], [-2.87, 0.86, 8.67], [-8.6, -6.67, 8.69], [-8.6, -4.54, 8.74], [-7.2, -0.8, 8.92], [-10.0, -0.8, 8.92], [-2.86, 2.97, 8.75], [-2.87, 5.15, 9.25], [-8.6, -2.41, 9.31], [-1.44, 2.62, 10.43], [-4.3, 2.66, 10.42], [-2.92, 1.06, 10.88], [-10.12, -2.75, 10.91], [-7.09, -2.73, 10.91], [-8.57, -6.44, 10.9], [-7.17, -0.56, 11.1], [-10.04, -0.6, 11.11], [-8.6, -3.28, 12.32], [-2.87, 4.1, 12.44], [-2.87, 6.26, 12.56], [-4.42, 2.55, 12.61], [-1.32, 2.55, 12.61], [-8.6, -1.19, 12.68], [-2.87, 1.02, 12.94], [-8.6, -6.63, 13.06], [-7.17, -1.64, 14.19], [-10.03, -1.64, 14.19], [-8.6, -3.3, 14.54], [-1.55, 0.53, 14.57], [-4.18, 0.53, 14.57], [-2.87, 4.33, 14.62], [-4.3, 2.66, 14.81], [-1.43, 2.66, 14.81], [-2.86, 7.43, 16.06], [-8.6, -0.16, 16.14], [-2.84, 2.01, 16.27], [-10.1, -1.76, 16.3], [-7.09, -1.76, 16.31], [-8.62, -5.49, 16.29], [-8.59, -3.31, 16.72], [-2.85, 4.13, 16.76], [-4.31, 1.66, 17.83], [-1.41, 1.65, 17.87], [-8.56, -7.41, 18.31], [-7.22, -3.67, 18.42], [-9.96, -3.7, 18.39], [-2.87, 0.07, 18.27], [-10.03, -1.57, 18.52], [-7.19, -1.54, 18.53], [-2.87, 3.21, 19.73], [-8.62, -4.34, 19.9], [-8.61, -2.17, 20.07], [-1.52, 1.45, 19.99], [-4.19, 1.49, 19.95], [-2.88, 5.28, 19.95], [-11.45, 0.02, 20.38], [-8.63, -0.03, 20.38], [-4.3, -0.77, 6.8], [-1.43, -0.76, 6.8], [-5.74, -2.18, 7.23], [-7.17, -6.1, 7.23], [-7.16, 1.41, 7.24], [-2.87, -2.19, 7.25], [-7.17, 3.57, 7.3], [-7.17, -3.95, 7.3], [-8.6, 0.86, 8.67], [-5.73, 0.84, 8.69], [-5.74, 2.97, 8.74], [-1.47, -0.8, 8.92], [-4.26, -0.8, 8.92], [-5.73, -4.54, 8.75], [-5.73, -2.36, 9.25], [-2.87, -2.41, 9.31], [-7.17, 2.62, 10.43], [-7.17, -4.85, 10.42], [-8.65, 1.06, 10.88], [-4.38, -2.75, 10.91], [-4.22, 4.78, 10.91], [-5.7, 1.07, 10.9], [-1.43, -0.56, 11.1], [-4.3, -0.6, 11.11], [-5.73, 4.23, 12.32], [-5.73, -3.42, 12.44], [-5.73, -1.25, 12.56], [-7.28, -4.96, 12.61], [-7.05, 2.55, 12.61], [-2.87, -1.19, 12.68], [-8.6, 1.02, 12.94], [-5.73, 0.89, 13.06], [-4.3, 5.87, 14.19], [-4.3, -1.64, 14.19], [-5.73, 4.21, 14.54], [-7.28, 0.53, 14.57], [-9.92, 0.53, 14.57], [-5.73, -3.19, 14.62], [-7.17, -4.85, 14.81], [-7.17, 2.66, 14.81], [-5.74, -0.08, 16.05], [-2.86, -0.17, 16.13], [-8.59, 2.02, 16.28], [-4.39, -1.76, 16.3], [-4.21, 5.75, 16.3], [-5.76, 2.03, 16.27], [-5.75, 4.21, 16.71], [-5.74, -3.37, 16.8], [-7.17, -5.81, 17.87], [-7.17, 1.68, 17.88], [-5.75, 0.1, 18.27], [-4.36, 3.81, 18.34], [-4.27, -3.68, 18.42], [-8.61, 0.11, 18.32], [-4.31, -1.55, 18.48], [-4.28, 5.96, 18.48], [-5.75, -4.24, 19.85], [-5.7, 3.16, 19.86], [-2.85, -2.16, 19.97], [-7.22, 1.53, 20.03], [-7.08, -5.97, 20.05], [-5.72, -2.09, 20.0], [-5.73, 0.07, 20.34], [-2.88, -0.06, 20.36], [-8.27, -6.33, 33.48], [-8.63, 2.11, 33.46], [-6.13, 3.05, 33.52], [-2.21, 0.23, 33.44], [-4.16, 1.64, 32.92], [-3.1, 6.34, 33.01], [-9.17, -0.23, 32.91], [-6.68, 0.7, 32.93], [-4.88, 3.52, 31.33], [-0.94, 0.71, 31.34], [-7.02, -5.86, 31.36], [-7.39, 2.59, 31.33], [-7.91, 0.24, 30.71], [-5.42, 1.17, 30.72], [-4.33, 5.88, 30.72], [-10.46, -0.71, 30.73], [-8.63, 2.12, 29.18], [-6.13, 3.05, 29.17], [-2.18, 0.24, 29.17], [-8.29, -6.33, 29.18], [-3.07, 6.35, 28.55], [-9.17, -0.22, 28.55], [-6.65, 0.72, 28.54], [-4.16, 1.64, 28.54], [-0.96, 0.71, 27.0], [-7.06, -5.88, 27.01], [-7.41, 2.57, 27.0], [-4.91, 3.51, 27.0], [-5.4, 1.17, 26.35], [-4.33, 5.86, 26.34], [-10.45, -0.71, 26.38], [-7.96, 0.21, 26.41], [-6.09, 3.08, 24.78], [-2.19, 0.25, 24.75], [-8.3, -6.34, 24.89], [-8.69, 2.06, 24.89], [-9.23, -0.28, 24.23], [-6.72, 0.66, 24.29], [-4.18, 1.64, 24.14], [-3.04, 6.39, 24.13], [-7.05, -5.86, 22.78], [-7.41, 2.51, 22.73], [-5.22, 3.33, 21.82], [-0.89, 0.77, 22.64], [-4.3, 5.5, 22.27], [-10.3, -0.62, 21.82], [-7.96, 0.2, 22.24], [-5.5, 0.93, 22.19], [-9.7, -2.57, 33.48], [-7.2, -1.64, 33.46], [-4.7, -0.7, 33.52], [-3.64, 3.98, 33.44], [-2.73, -2.11, 32.92], [-1.66, 2.58, 33.01], [-7.74, -3.99, 32.91], [-5.24, -3.05, 32.93], [-3.45, -0.23, 31.33], [-2.37, 4.46, 31.34], [-8.46, -2.11, 31.36], [-5.96, -1.17, 31.33], [-6.48, -3.51, 30.71], [-3.99, -2.58, 30.72], [-2.89, 2.12, 30.72], [-9.03, -4.47, 30.73], [-7.2, -1.63, 29.18], [-4.7, -0.7, 29.17], [-3.61, 4.0, 29.17], [-9.72, -2.58, 29.18], [-1.63, 2.6, 28.55], [-7.73, -3.98, 28.55], [-5.22, -3.04, 28.54], [-2.72, -2.11, 28.54], [-2.39, 4.46, 27.0], [-8.49, -2.13, 27.01], [-5.98, -1.19, 27.0], [-3.48, -0.25, 27.0], [-3.99, -2.58, 26.38], [-2.93, 2.13, 26.3], [-9.02, -4.46, 26.39], [-6.52, -3.54, 26.41], [-4.69, -0.7, 24.71], [-3.61, 4.01, 24.64], [-9.72, -2.58, 24.88], [-7.27, -1.67, 24.9], [-7.75, -4.01, 24.24], [-5.32, -3.12, 24.28], [-2.75, -2.09, 24.27], [-1.58, 2.64, 24.16], [-8.35, -2.17, 22.71], [-6.07, -1.35, 22.7], [-3.25, -0.22, 22.29], [-2.09, 4.63, 22.54], [-2.93, 2.37, 22.19], [-8.87, -4.41, 21.87], [-6.45, -3.64, 21.97], [-4.07, -2.56, 22.27]], "relaxed_positions_A": [[-10.04, -0.77, 6.8], [-7.17, -0.76, 6.8], [-2.87, 5.33, 7.23], [-4.31, 1.41, 7.23], [-1.43, 1.41, 7.24], [-8.6, -2.19, 7.25], [-1.43, 3.57, 7.3], [-4.3, 3.57, 7.3], [-2.87, 0.86, 8.67], [-8.6, -6.67, 8.69], [-8.6, -4.54, 8.74], [-7.2, -0.8, 8.92], [-10.0, -0.8, 8.92], [-2.86, 2.97, 8.75], [-2.87, 5.15, 9.25], [-8.6, -2.41, 9.31], [-1.44, 2.62, 10.43], [-4.3, 2.66, 10.42], [-2.92, 1.06, 10.88], [-10.12, -2.75, 10.91], [-7.09, -2.73, 10.91], [-8.57, -6.44, 10.9], [-7.17, -0.56, 11.1], [-10.04, -0.6, 11.11], [-8.6, -3.28, 12.32], [-2.87, 4.1, 12.44], [-2.87, 6.26, 12.56], [-4.42, 2.55, 12.61], [-1.32, 2.55, 12.61], [-8.6, -1.19, 12.68], [-2.87, 1.02, 12.94], [-8.6, -6.63, 13.06], [-7.17, -1.64, 14.19], [-10.03, -1.64, 14.19], [-8.6, -3.3, 14.54], [-1.55, 0.53, 14.57], [-4.18, 0.53, 14.57], [-2.87, 4.33, 14.62], [-4.3, 2.66, 14.81], [-1.43, 2.66, 14.81], [-2.86, 7.46, 16.06], [-8.6, -0.14, 16.15], [-2.85, 2.03, 16.27], [-10.12, -1.72, 16.32], [-7.06, -1.71, 16.33], [-8.61, -5.48, 16.3], [-8.59, -3.27, 16.71], [-2.85, 4.17, 16.77], [-4.31, 1.68, 17.83], [-1.41, 1.67, 17.87], [-8.55, -7.42, 18.31], [-7.21, -3.62, 18.4], [-9.95, -3.64, 18.38], [-2.88, 0.12, 18.3], [-10.02, -1.54, 18.53], [-7.17, -1.52, 18.56], [-2.85, 3.23, 19.72], [-8.63, -4.28, 19.92], [-8.6, -2.1, 20.08], [-1.47, 1.51, 19.98], [-4.25, 1.55, 19.93], [-2.89, 5.32, 19.99], [-11.44, 0.06, 20.38], [-8.64, 0.06, 20.41], [-4.3, -0.77, 6.8], [-1.43, -0.76, 6.8], [-5.74, -2.18, 7.23], [-7.17, -6.1, 7.23], [-7.16, 1.41, 7.24], [-2.87, -2.19, 7.25], [-7.17, 3.57, 7.3], [-7.17, -3.95, 7.3], [-8.6, 0.86, 8.67], [-5.73, 0.84, 8.69], [-5.74, 2.97, 8.74], [-1.47, -0.8, 8.92], [-4.26, -0.8, 8.92], [-5.73, -4.54, 8.75], [-5.73, -2.36, 9.25], [-2.87, -2.41, 9.31], [-7.17, 2.62, 10.43], [-7.17, -4.85, 10.42], [-8.65, 1.06, 10.88], [-4.38, -2.75, 10.91], [-4.22, 4.78, 10.91], [-5.7, 1.07, 10.9], [-1.43, -0.56, 11.1], [-4.3, -0.6, 11.11], [-5.73, 4.23, 12.32], [-5.73, -3.42, 12.44], [-5.73, -1.25, 12.56], [-7.28, -4.96, 12.61], [-7.05, 2.55, 12.61], [-2.87, -1.19, 12.68], [-8.6, 1.02, 12.94], [-5.73, 0.89, 13.06], [-4.3, 5.87, 14.19], [-4.3, -1.64, 14.19], [-5.73, 4.21, 14.54], [-7.28, 0.53, 14.57], [-9.92, 0.53, 14.57], [-5.73, -3.19, 14.62], [-7.17, -4.85, 14.81], [-7.17, 2.66, 14.81], [-5.74, -0.06, 16.06], [-2.86, -0.15, 16.14], [-8.59, 2.03, 16.28], [-4.39, -1.73, 16.32], [-4.19, 5.79, 16.31], [-5.75, 2.04, 16.3], [-5.73, 4.25, 16.72], [-5.73, -3.34, 16.8], [-7.17, -5.81, 17.87], [-7.17, 1.7, 17.88], [-5.75, 0.1, 18.28], [-4.32, 3.87, 18.35], [-4.29, -3.62, 18.42], [-8.6, 0.13, 18.33], [-4.3, -1.51, 18.5], [-4.28, 5.99, 18.51], [-5.76, -4.2, 19.84], [-5.69, 3.23, 19.85], [-2.86, -2.11, 19.99], [-7.18, 1.56, 20.0], [-7.13, -5.93, 20.02], [-5.71, -2.08, 20.05], [-5.72, 0.13, 20.38], [-2.88, 0.04, 20.39], [-8.26, -6.29, 33.58], [-8.63, 2.16, 33.56], [-6.13, 3.1, 33.62], [-2.21, 0.27, 33.54], [-4.16, 1.68, 33.02], [-3.1, 6.38, 33.11], [-9.17, -0.19, 33.01], [-6.67, 0.75, 33.03], [-4.88, 3.57, 31.43], [-0.94, 0.75, 31.44], [-7.02, -5.82, 31.46], [-7.39, 2.63, 31.43], [-7.91, 0.29, 30.81], [-5.42, 1.22, 30.82], [-4.33, 5.92, 30.82], [-10.46, -0.67, 30.83], [-8.63, 2.17, 29.28], [-6.13, 3.1, 29.27], [-2.18, 0.28, 29.27], [-8.29, -6.29, 29.28], [-3.06, 6.39, 28.65], [-9.17, -0.18, 28.65], [-6.65, 0.76, 28.64], [-4.16, 1.69, 28.64], [-0.96, 0.75, 27.1], [-7.06, -5.84, 27.11], [-7.41, 2.61, 27.09], [-4.91, 3.55, 27.1], [-5.41, 1.21, 26.42], [-4.32, 5.91, 26.4], [-10.45, -0.67, 26.45], [-7.96, 0.25, 26.48], [-6.09, 3.11, 24.85], [-2.21, 0.28, 24.82], [-8.31, -6.3, 24.96], [-8.69, 2.1, 24.95], [-9.23, -0.23, 24.26], [-6.73, 0.7, 24.33], [-4.18, 1.67, 24.19], [-3.06, 6.44, 24.17], [-7.07, -5.8, 22.81], [-7.42, 2.56, 22.76], [-5.22, 3.4, 21.85], [-0.93, 0.83, 22.7], [-4.31, 5.58, 22.29], [-10.34, -0.56, 21.86], [-7.96, 0.26, 22.25], [-5.5, 0.99, 22.23], [-9.7, -2.53, 33.58], [-7.2, -1.6, 33.56], [-4.7, -0.66, 33.62], [-3.64, 4.03, 33.54], [-2.73, -2.07, 33.02], [-1.66, 2.62, 33.11], [-7.74, -3.94, 33.01], [-5.24, -3.01, 33.03], [-3.44, -0.19, 31.43], [-2.37, 4.51, 31.44], [-8.46, -2.06, 31.46], [-5.95, -1.13, 31.43], [-6.48, -3.47, 30.81], [-3.99, -2.54, 30.82], [-2.89, 2.16, 30.82], [-9.02, -4.42, 30.83], [-7.2, -1.59, 29.28], [-4.7, -0.66, 29.27], [-3.61, 4.04, 29.27], [-9.72, -2.53, 29.28], [-1.63, 2.64, 28.65], [-7.73, -3.93, 28.65], [-5.22, -3.0, 28.64], [-2.72, -2.07, 28.64], [-2.39, 4.5, 27.1], [-8.49, -2.08, 27.11], [-5.98, -1.14, 27.09], [-3.48, -0.2, 27.1], [-3.99, -2.53, 26.45], [-2.93, 2.17, 26.37], [-9.02, -4.41, 26.46], [-6.52, -3.5, 26.47], [-4.71, -0.67, 24.77], [-3.62, 4.04, 24.7], [-9.74, -2.53, 24.94], [-7.27, -1.64, 24.97], [-7.77, -3.96, 24.29], [-5.32, -3.09, 24.32], [-2.75, -2.06, 24.32], [-1.61, 2.69, 24.2], [-8.38, -2.11, 22.75], [-6.09, -1.3, 22.74], [-3.26, -0.19, 22.3], [-2.12, 4.66, 22.58], [-2.96, 2.38, 22.21], [-8.88, -4.36, 21.89], [-6.48, -3.58, 22.01], [-4.1, -2.51, 22.29]], "largest_force_eV_per_A": 0.072}, "run_times": ["structure search with the learned potential PET-MAD and D3 (224 atoms): 459 s on 16 vCPUs (AMD EPYC).", "r²SCAN+rVV10 relaxation of a slab in our DFT code, 3 runs (96 to 224 atoms): 186 to 1,000 s each on 16 vCPUs (Intel Xeon).", "r²SCAN+rVV10 single point of a slab in our DFT code (224 atoms): 351 s on 60 vCPUs (AMD EPYC).", "r²SCAN+rVV10 single point of a slab in our DFT code, 2 runs (96 to 128 atoms): 157 to 190 s each on 16 vCPUs (Intel Xeon)."]}